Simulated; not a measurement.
{"formula": "CdMnCrS4", "space_group": "Imma", "property": "band gap", "method": {"name": "HSE06, without phonons or spin–orbit coupling", "program": "dft", "known_error": "In our tests HSE06 and r²SCAN disagreed on which magnets are half-metals, as on Co₂MnSi and Co₂FeSi, and we have no test of one spin's gap against measurement."}, "notes": ["HSE06 exaggerates a metal's splitting of the spins, and can make a half-metal of one that really has no such gap, or no moments.", "The calculation keeps the crystal's symmetry, so it could miss a gap that needs orbitals or charges to order, or atoms to pair.", "The remaining notes are on the crystal's structure and ground state.", "Without a U, r²SCAN can turn an insulating sulfide or selenide with moments into a metal, as r²SCAN did GaV₄S₈ in our tests, though most such metals had no gap in HSE06 either.", "r²SCAN can give a metal moments that are too large, or that the real one lacks, and can choose the wrong order."], "structure": {"cell": {"a": 7.249, "b": 7.267, "c": 10.519}, "sites": [["Cd", "4e", 0, 0.25, 0.6291], ["Mn", "4c", 0.25, 0.25, 0.25], ["Cr", "4a", 0, 0, 0], ["S", "8h", 0, 0.0271, 0.2296], ["S", "8i", 0.221, 0.25, 0.0105]], "relaxed_in": "r²SCAN", "starting_structure": "a calculated one from the Alexandria database"}, "values": {"band_gap_eV": 0.0, "gap_of_one_spin_eV": 2.13}, "ground_state": {"method": "r²SCAN", "program": "dft", "energy_above_hull_meV_per_atom": 30, "band_gap_eV": 0.0, "magnetic_order": "ferromagnetic"}, "notes_on_the_results": {"notes": ["The valence and conduction bands overlap, by at least 0.24 eV.", "It is a half-metal in HSE06: the minority spin has a gap of 2.13 eV, with the Fermi level about 0.8 eV above the gap's lower edge.", "In r²SCAN it is a half-metal too."]}, "run_times": {"this_property": ["HSE06 single point with band energies (14 atoms, 4×4×4 k-mesh, bands at 5 k-points, spin-polarised): 3.1 min on 16 vCPUs (Intel Xeon).", "HSE06 single point with band energies (14 atoms, 4×4×4 k-mesh, bands at 5 k-points, spin-polarised): 1.9 min on 32 vCPUs (Intel Xeon).", "PBEsol+U single point, 6 runs (14 atoms, 2×2×2 k-mesh, spin-polarised): 7 to 13 s each on 4 vCPUs (Intel Xeon), summing to 68 s.", "PBEsol+U search for the lowest filling of the orbitals (14 atoms, 2×2×2 k-mesh, spin-polarised, light settings): 18 s on 4 vCPUs (Intel Xeon).", "Together these used 1.9 vCPU-hours."]}}